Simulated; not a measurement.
{"formula": "Hf6NbZn5", "space_group": "Immm", "property": "electric field gradients and quadrupole couplings", "method": {"name": "r²SCAN", "program": "dft", "known_error": "In our tests on 74 crystals, 83 quadrupole couplings of various elements lay typically 10% from the measured ones, and within 25% four times in five, though small ones can be far off."}, "notes": ["The gradients are for atoms at rest. Vzz is the tensor's principal value of largest size. A coupling is the size of eQVzz/h, for the isotope's tabulated quadrupole moment Q (Stone, IAEA, INDC(NDS)-0833, 2021). A site's number counts its element's sites in the structure's order.", "Spin–orbit coupling is left out, which can move the gradients at and beside Hf. In our tests it moved some heavy elements' by next to nothing, and Bi's in Bi₂Se₃ by over half."], "caution": "Some of these results are doubtful; see the notes after them.", "structure": {"cell": {"a": 4.71, "b": 6.569, "c": 14.088}, "sites": [["Hf", "4g", 0, 0.2523, 0], ["Hf", "8l", 0, 0.25, 0.3329], ["Nb", "2b", 0, 0.5, 0.5], ["Zn", "2c", 0.5, 0.5, 0], ["Zn", "4i", 0, 0, 0.1623], ["Zn", "4j", 0.5, 0, 0.3325]], "relaxed_in": "r²SCAN", "starting_structure": "a calculated one from the Alexandria database"}, "values": {"sites": {"Hf1": {"Vzz_1e21_V_per_m2": -9.26, "asymmetry": 0.87, "isotope": "177Hf", "quadrupole_coupling_size_MHz": 754, "highest_NQR_line_MHz": 149}, "Hf2": {"Vzz_1e21_V_per_m2": -7.05, "asymmetry": 0.14, "isotope": "177Hf", "quadrupole_coupling_size_MHz": 574, "highest_NQR_line_MHz": 123}, "Nb": {"Vzz_1e21_V_per_m2": 0.83, "asymmetry": 0.38, "Vzz_axis": "along b", "isotope": "93Nb", "quadrupole_coupling_size_MHz": 6.46, "highest_NQR_line_MHz": 1.06}, "Zn1": {"Vzz_1e21_V_per_m2": -2.02, "asymmetry": 0.5, "isotope": "67Zn", "quadrupole_coupling_size_MHz": 5.97, "highest_NQR_line_MHz": 1.71}, "Zn2": {"Vzz_1e21_V_per_m2": 1.56, "asymmetry": 0.57, "isotope": "67Zn", "quadrupole_coupling_size_MHz": 4.6, "highest_NQR_line_MHz": 1.31}, "Zn3": {"Vzz_1e21_V_per_m2": 0.3, "asymmetry": 0.1, "isotope": "67Zn", "quadrupole_coupling_size_MHz": 0.876, "highest_NQR_line_MHz": 0.262}}}, "ground_state": {"method": "r²SCAN", "program": "dft", "energy_above_hull_meV_per_atom": 23, "magnetic_order": "none"}, "notes_on_the_results": {"notes": ["At Nb, a coarser mesh of k-points changes the gradient by 9%.", "By Löwdin's projections, Nb's d orbitals hold 4.78 electrons, and dxy + dx²−y² − (dxz + dyz)/2 − dz² is −0.01, with z along the axis of Vzz. These counts move charge from anions to cations, so they compare only between sites with like neighbours, and to about 0.03 electron. A positive imbalance makes Vzz more positive, but uneven p orbitals, which aren't counted, often outweigh it.", "At Hf1, Hf2, Zn1, Zn2 and Zn3, a coarser mesh of k-points may change the gradient by up to a quarter, or by 0.04 × 10²¹ V/m² where it is small.", "Where the asymmetry is near 1, Vzz's sign and axis say little."]}, "run_times": {"this_property": ["r²SCAN single point with electric field gradients, 2 runs (12 atoms): 13 s (432 k-points) and 44 s (960 k-points) on 16 vCPUs (Intel Xeon).", "r²SCAN single point (12 atoms, 432 k-points): 23 s on 16 vCPUs (Intel Xeon).", "Together these used 21 vCPU-minutes."]}}